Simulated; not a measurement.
{"formula": "Ca2Pd4ZnGe3", "space_group": "P-4m2", "property": "Bader charges", "method": {"name": "r²SCAN, with Bader's analysis of the density", "program": "our DFT code", "known_error": "In our tests on over 100 crystals, our DFT code's and VASP's mean charges of an element differed by 0.01 e in the median, and by about 0.3 e at most, in perchlorates, where our DFT code's match a calculation with all the electrons."}, "notes": ["Sites are numbered by element in the order of the structure's list, and are given only where an element's atoms differ by 0.05 e or more.", "A Bader charge is not an oxidation state: in a salt it's usually smaller, and in an alloy it also counts how the atoms share the space.", "Our own script averages the atoms' charges, and gives any maximum of the density on a bond between two like atoms of a non-metal or metalloid to those atoms.", "Electrons between the atoms, as in an electride, count as an atom's unless the density has a maximum there."], "values": {"mean_charges_e": {"Ca": 1.45, "Pd": -0.76, "Zn": 0.26, "Ge": -0.04}, "charges_of_unlike_sites_e": {"Pd1": -0.6, "Pd2": -0.59, "Pd3": -0.93, "Ge1": -0.1, "Ge2": -0.01}, "mean_basin_volumes_Å3": {"Ca": 13.9, "Pd": 21.8, "Zn": 15.1, "Ge": 18.9}}, "structure": {"cell": {"a": 4.281, "c": 10.185}, "sites": [["Ca", "2g", 0, 0.5, 0.2508], ["Pd", "1a", 0, 0, 0], ["Pd", "1b", 0.5, 0.5, 0], ["Pd", "2g", 0, 0.5, 0.6315], ["Zn", "1c", 0.5, 0.5, 0.5], ["Ge", "1d", 0, 0, 0.5], ["Ge", "2g", 0, 0.5, 0.8715]], "relaxed_in": "r²SCAN", "starting_structure": "a calculated one from the Alexandria database"}, "ground_state": {"method": "r²SCAN", "program": "our DFT code", "energy_above_hull_meV_per_atom": 39, "magnetic_order": "none"}, "run_times": {"this_property": ["Our DFT code, r²SCAN single point with Bader charges (10 atoms, 486 k-points): 48 s on 4 vCPUs (AMD EPYC)."]}}